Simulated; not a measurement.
{"formula": "Ca2CuO3", "space_group": "Immm", "property": "relaxed structure and ground state", "method": {"name": "revPBE", "program": "dft", "in_general": "The crystal is relaxed with density functional theory in a plane-wave PAW code, using revPBE, a GGA functional, with spin. DFT starts from a learned potential's guess (PET-MAD or PET-OMat) where that lies near the starting structure, and from the starting structure too where the guess goes far. A few collinear magnetic orders are tried wherever a moment survives, and the relaxation keeps the starting symmetry unless such an order lowers it. All this is at 0 K, for perfectly ordered crystals, without zero-point energy, spin–orbit coupling, a Hubbard U or long-range dispersion forces."}, "values": {"volume_Å3_per_atom": 13.15, "density_g_per_cm3": 4.03, "formation_energy_eV_per_atom": -2.015, "band_gap_eV": 0.33, "least_direct_gap_eV": 0.52, "magnetic_order": "antiferromagnetic", "net_spin_moment_μB_per_formula_unit": 0.0, "largest_atomic_spin_moment_μB": 0.28}, "structure": {"cell": {"a": 3.329, "b": 3.862, "c": 12.276}, "sites": [["Ca", "4i", 0, 0, 0.3508], ["Cu", "2a", 0, 0, 0], ["O", "2d", 0.5, 0, 0.5], ["O", "4i", 0, 0, 0.1606]], "relaxed_in": "revPBE", "starting_structure": "a measured one from the Crystallography Open Database", "before_relaxation": {"space_group": "Immm", "cell": {"a": 3.259, "b": 3.779, "c": 12.239}, "sites": [["Ca", "4i", 0, 0, 0.35], ["Cu", "2a", 0, 0, 0], ["O", "2d", 0.5, 0, 0.5], ["O", "4i", 0, 0, 0.16]]}}, "measured": ["Measured at an unlisted temperature: a = 3.259 Å, b = 3.779 Å and c = 12.239 Å (Teske and Müller-Buschbaum, Zeitschrift für anorganische und allgemeine Chemie, 1971; COD 2002257). The relaxed volume is 4.7% larger. In the measured cell, the relaxed fractional coordinates put every atom within 0.01 Å of its measured place."], "notes_on_the_results": {"notes": ["Relaxed Ca₂CuO₃: space group Immm, 6 atoms in the primitive cell, 13.15 Å³ per atom, 4.03 g/cm³", "Neighbours: Ca has 7 O (1 at 2.33, 2 at 2.48 and 4 at 2.55 Å). Cu has 4 O (2 at 1.93 and 2 at 1.97 Å) [CuO₄ square]. O1 has 2 Cu at 1.93 Å (180° apart) and 4 Ca at 2.48 Å. O2 has 1 Cu at 1.97 Å and 5 Ca (1 at 2.33 and 4 at 2.55 Å). The shortest Ca–Cu distance is 3.14 Å, Ca–Ca 3.33 Å and Cu–Cu 3.33 Å.", "Formation energy: −2.015 eV per atom, from fcc Ca (space group Fm-3m), fcc Cu (space group Fm-3m) and O₂ molecules.", "Magnetism: antiferromagnetic, with no net moment. Spins are opposed in all of the Cu–Cu pairs at 3.33 Å and in all at 3.86 Å. The spins form alternating (110) layers, 2.5 Å apart. The pairs that O bridges at over 140° are Cu–O–Cu at 3.86 Å (180°), all opposed. The moments within atomic spheres, whose radii are about 0.4 of each atom's shortest bond and so grow with it, are Cu ±0.28, O2 ±0.05 μB.", "This is the lowest state found from seven collinear starts. On the structure relaxed from parallel spins, rougher runs with fewer k-points give the states these energies in meV per Cu, by the share of Cu–Cu pairs that are opposed: half at 3.33 Å and all at 3.87 Å, −16.7; this order (all at 3.33 Å and all at 3.87 Å), −16.4; none at 3.33 Å and all at 3.87 Å, −15.7; no moments, 0. With each relaxed and with the full k-points, this state lies 13.3 meV per Cu below the state without moments. The order that is lowest in the list ends 0.3 meV per Cu above this one. In the list, the state at 0 is a metal.", "Band gap (revPBE): 0.33 eV, indirect. The least direct gap is 0.52 eV. That is in the zone of the magnetic cell, which is twice as large as the crystal's primitive cell and folds its bands."]}, "run_times": {"this_calculation": ["revPBE single point, 11 runs: from 3 s (6 atoms, 288 k-points, light settings) to 13 s (12 atoms, 144 k-points, spin-polarised, light settings) on 4 vCPUs (AMD EPYC), summing to 72 s.", "revPBE single point, 3 runs (spin-polarised): from 8 s (24 atoms, 84 k-points, light settings) to 50 s (24 atoms, 400 k-points) on 16 vCPUs (AMD EPYC), summing to 69 s.", "revPBE relaxation (6 atoms, 480 k-points, 7 steps): 8 s on 4 vCPUs (AMD EPYC).", "revPBE relaxation, 3 runs: from 5 s (6 atoms, 1,125 k-points, 4 steps) to 69 s (24 atoms, 400 k-points, spin-polarised, 5 steps) on 16 vCPUs (AMD EPYC), summing to 96 s.", "revPBE single point with band energies, 3 runs (12 atoms, 800 k-points, spin-polarised): from 11 s (bands at 45 k-points) to 21 s (bands at 272 k-points) on 16 vCPUs (AMD EPYC), summing to 46 s.", "Together these used 62 vCPU-minutes."]}}